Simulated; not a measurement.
{"formula": "Ag5MnBr12", "space_group": "C2/m", "property": "electric field gradients and quadrupole couplings", "method": {"name": "r²SCAN+rVV10", "program": "dft", "known_error": "In our tests on 74 crystals, none a known magnet or with a U, 83 quadrupole couplings lay typically 10% from the measured ones, but small ones can be far off, and in four salts with nearly degenerate d orbitals Fe's Mössbauer splittings were mostly 1.6 to 3 times too large."}, "notes": ["The gradients are for atoms at rest. Vzz is the tensor's principal value of largest size. A coupling is the size of eQVzz/h, for the isotope's tabulated quadrupole moment Q (Stone, IAEA, INDC(NDS)-0833, 2021). A site's number counts its element's sites in the structure's order.", "The gradients are those of the magnetic state, whose order, uneven filling of the orbitals or slight distortion can give a site a gradient or an asymmetry that the structure's symmetry forbids. Where it makes a site's atoms differ, the largest is given. An NQR line leaves out the hyperfine field of that order, which would split it.", "The remaining notes are on the crystal's structure and ground state.", "Without a U, r²SCAN+rVV10 can turn an insulating oxide or halide with moments into a metal.", "r²SCAN+rVV10 can give a metal moments that are too large, or that the real one lacks, and can choose the wrong order."], "caution": "Some of these results are doubtful; see the notes after them.", "values": {"sites": {"Ag1": {"Vzz_1e21_V_per_m2": 5.06, "asymmetry": 0.01}, "Ag2": {"Vzz_1e21_V_per_m2": 5.57, "asymmetry": 0.01}, "Ag3": {"Vzz_1e21_V_per_m2": 1.76, "asymmetry": 0.32}, "Mn": {"Vzz_1e21_V_per_m2": 2.38, "asymmetry": 0.01, "isotope": "55Mn", "quadrupole_coupling_size_MHz": 19.0, "highest_NQR_line_MHz": 5.7}, "Br1": {"Vzz_1e21_V_per_m2": 23.5, "asymmetry": 0.09, "Vzz_axis": "towards a neighbouring Mn", "isotope": "79Br", "quadrupole_coupling_size_MHz": 176, "highest_NQR_line_MHz": 88.0}, "Br2": {"Vzz_1e21_V_per_m2": 16.6, "asymmetry": 0.07, "Vzz_axis": "towards a neighbouring Ag", "isotope": "79Br", "quadrupole_coupling_size_MHz": 124, "highest_NQR_line_MHz": 62.0}, "Br3": {"Vzz_1e21_V_per_m2": -11.3, "asymmetry": 0.94, "Vzz_axis": "at 81° to its shortest bond (to Mn)", "isotope": "79Br", "quadrupole_coupling_size_MHz": 84.7, "highest_NQR_line_MHz": 48.2}, "Br4": {"Vzz_1e21_V_per_m2": 15.7, "asymmetry": 0.12, "Vzz_axis": "towards a neighbouring Ag", "isotope": "79Br", "quadrupole_coupling_size_MHz": 117, "highest_NQR_line_MHz": 58.9}}}, "structure": {"cell": {"a": 6.615, "b": 12.043, "c": 12.223, "beta": 79.66}, "sites": [["Ag", "2a", 0, 0, 0], ["Ag", "4g", 0, 0.3328, 0], ["Ag", "4h", 0, 0.1688, 0.5], ["Mn", "2d", 0, 0.5, 0.5], ["Br", "4i", 0.1676, 0, 0.6262], ["Br", "4i", 0.2683, 0, 0.1293], ["Br", "8j", 0.1304, 0.3464, 0.6242], ["Br", "8j", 0.2293, 0.1678, 0.8704]], "relaxed_in": "r²SCAN+rVV10", "starting_structure": "a calculated one from the Alexandria database"}, "ground_state": {"method": "r²SCAN+rVV10", "program": "dft", "energy_above_hull_meV_per_atom": 40, "magnetic_order": "ferrimagnetic"}, "notes_on_the_results": {"notes": ["By Löwdin's projections, Br1's p orbital along the axis of Vzz holds 1.65 electrons, and the two across it 1.86 each on average; Br2's p orbital along the axis of Vzz holds 1.70 electrons, and the two across it 1.84 each on average; Br4's p orbital along the axis of Vzz holds 1.70 electrons, and the two across it 1.84 each on average. These counts move charge from anions to cations, so they compare only between sites with like neighbours, and to about 0.03 electron. In our tests such counts followed large changes of a gradient, but not always those of about 10%.", "At Ag1, Ag2, Ag3 and Mn, a coarser mesh of k-points may change the gradient by up to a quarter, or by 0.04 × 10²¹ V/m² where it is small.", "Where the asymmetry is near 1, Vzz's sign and axis say little."]}, "run_times": {"this_property": ["r²SCAN+rVV10 single point with electric field gradients, 2 runs (18 atoms, spin-polarised): 1.8 min (192 k-points) and 3.8 min (405 k-points) on 16 vCPUs (Intel Xeon).", "r²SCAN+rVV10 single point (18 atoms, 192 k-points, spin-polarised): 2.2 min on 16 vCPUs (Intel Xeon).", "Together these used 2.1 vCPU-hours."]}}